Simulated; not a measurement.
{"reaction": "[WO₂(OH)₂(H₂O)₂] + C₂H₂O₄ ⇌ [WO(C₂O₄)(OH)₂(H₂O)] + 2 H₂O", "what": "Exchange of hydroxide, oxide or water for C₂H₂O₄, to give W(VI) with 1 × oxalate, at a net charge of 0", "ligand": {"name": "oxalate", "as_a_neutral_molecule": "C₂H₂O₄", "SMILES_without_its_movable_protons,_and_with_its_donors_numbered": "[O-:1]C(=[O:2])C([O-:3])=[O:4]"}, "about": "An equilibrium in water at 25 °C and infinite dilution, of the sort that decides what wet etches, cleans and polishes dissolve and keep in solution. A complex here has one central atom, and is given in its lowest form found, with whatever number of bound waters that has. Ions and ligands are crossed to fill series, so many of these species would really precipitate, polymerise or react further, or form too slowly to be seen, and none of that is considered.", "series": ["Exchange of hydroxide, oxide or water for C₂H₂O₄, to give M(VI) with 1 × oxalate, at a net charge of 0", "Exchange of hydroxide, oxide or water for L, with a charge of 0, to give W(VI) with 1 × L, at a net charge of 0", "Exchange of hydroxide, oxide or water for C₂H₂O₄, to give W(VI) with n × oxalate, at a net charge of 0", "Exchange of hydroxide, oxide or water for C₂H₂O₄, to give W(VI) with 1 × oxalate, at a net charge of q"], "method": {"solvent": "There are two models of the water, both inside a continuum. The fuller one gives each solute 12 explicit outer waters, beyond any that are bound to its centre. The other has no outer waters. The continuum has no hydrogen bonds, and hydrates small or highly charged ions too weakly, so without outer waters a reaction that neutralises charge is often too favourable by many powers of ten.", "structures": "The learned potential OrbMol-v2, with a cheap continuum and corrections from DFT, searched the number of bound waters, the donors, the protons' places, the shape and the conformation. The lowest forms were then relaxed in B3LYP-D4 by PySCF, in C-PCM water with SMD's radii, with def2-SVP on H to F, def2-TZVP on heavier atoms (less the main groups' f functions), and diffuse functions on N, chalcogens and halogens. They were ranked by their free energy in ωB97M-V, the main method, less 8 kJ/mol for each bound water, which is our estimate of its gain from outer waters. The lowest was given outer waters, as were any close second and any likely form with one or two more bound waters, which may last only among outer ones. The lowest of those was then taken, by that method and the potential's vibrations, or by DFT's own where those were in doubt. It's used in every method. The model with no outer waters uses the form from which that cluster was begun, which needn't be its own lowest. Except under its clusters, a species is described below as it is with no outer waters.", "outer_waters": "The learned potential searched about 250 arrangements of the outer waters on that form, and B3LYP-D4 relaxed the whole of the likeliest cluster in which the solute keeps its protons and ligands. Its vibrations are from one-sided differences of DFT's forces, less the potential's estimate of their anharmonic error. A solute X has the chemical potential of X(H₂O)₁₂, less that of (H₂O)₁₂ at a twelfth of the liquid's concentration. One minimum so stands for the liquid's many arrangements. Bound waters may come off as it relaxes, which leaves more than 12 outer ones, and those further ones are subtracted at water's own chemical potential. The solute's conformation isn't searched again among the waters, so it may keep an inner hydrogen bond that they would really open. A free ligand, or an ion with only water's ligands, usually has the mean of two or three independent searches. Any CCSD(T) value with outer waters is ωB97M-V's, plus what CCSD(T) changes in the reaction without them, in which each proton is for this counted as H₃O⁺ less H₂O. There is none if a species has another form among the waters.", "free_energies": "All methods share the terms for nuclear motion: a rigid rotor with B3LYP-D4's unscaled harmonic vibrations, from differences of its forces, with Grimme's free-rotor entropy for modes under about 100 cm⁻¹. Small imaginary wavenumbers, which waters' nearly free turns often give, count as real. The terms include the spin's multiplicity and the symmetry number, which for a complex and its clusters is that of its donors on the nearest ideal polyhedron, halved if it's chiral and its ligand isn't. A linear complex has the whole molecule's, if that is larger. Other forms, conformers and orbital degeneracy aren't counted. Solutes are at 1 mol/L, and water is the pure liquid.", "stand_ins": "So it searched again, with a closed-shell element standing in for the centre, for the outer waters of [WO₂(OH)₂(H₂O)₂], and for the outer waters of [WO(C₂O₄)(OH)₂(H₂O)]. DFT relaxed both results with the real element, and the second was taken if it was clearly lower or a new form.", "energies": "Final energies are single points by PySCF, in the def2-TZVPD basis with density fitting, in SMD's continuum of water at 25 °C, with SMD18's radii for Br and I and at least 2 Å for each metal. Elements past Kr have def2's scalar-relativistic core potentials, and there is no other relativity, no spin–orbit coupling and no counterpoise correction. The second continuum is C-PCM, with 1.2 times the van der Waals radii (1.32 Å for H, and at least 2.4 Å for metals) and no surface tensions. The values in a vacuum are on the same structures. There most ions with two or more negative charges don't bind their last electrons, which only the basis holds in. CCSD(T) is a composite estimate of its basis limit in a vacuum, with ωB97M-V's solvation energy added: Hartree–Fock in quadruple zeta, MP2's correlation extrapolated from triple and quadruple zeta (both by PySCF), and Psi4's DLPNO-CCSD(T) less its local MP2 in triple zeta, with its normal cut-offs, but for a tight one on pairs and looser ones on triples. The bases are jun-cc-pV(n+d)Z for H, B to F and Al to Cl, cc-pwCVnZ for the d block, and aug-cc-pwCVnZ less its highest diffuse shell for the heavier p block, with core potentials from Cu on. The d block's outer cores and the heavier p block's d shells are correlated, and other cores are frozen. On 14 small reactions of ours, the local approximation was 0.014 eV (0.6% of their mean size) from canonical CCSD(T) on average, and at most 0.04 eV (3%), and bound every complex a little too weakly. The local approximation can err more for a metal's oxo ions than for other species. On seven such reactions it was within 0.04 eV of canonical CCSD(T) for four, and off by 1.0, 2.2 and 2.3 powers of ten for the rest, the last being for HMnO₄'s pKa with no outer waters, which it puts at −2.0 against the canonical −4.3 (about 50% off).", "water": "With outer waters, a water molecule's chemical potential is the step from (H₂O)₁₂ to (H₂O)₁₃, by the means of about 16 searches of each. Without them, it's that of one molecule in the continuum, at 55.34 mol/L.", "properties": "Charges, spins and Wiberg's bond orders are of ωB97M-V's orbitals in SMD, in intrinsic atomic orbitals that are built on the free atoms' Hartree–Fock orbitals. The frontier levels are that calculation's too, where the lowest empty one is often a diffuse state, and the dipole is about the centre of mass.", "tests": "Of 464 species that were searched again with twice the starts, 13 came out over 14 kJ/mol lower with outer waters, which is 2.5 powers of ten in a constant, and 13 as much higher. The largest fall was 25 kJ/mol. Of 925 searches of outer waters on ions that had several, 1 ended over 25 kJ/mol above their middle one, or the lower of two. Such a stray is left out, but wouldn't be noticed in a complex with a ligand, which nearly always has only one. In 189 reactions with no outer waters, ωB97M-V/def2-QZVPPD was 2.9 kJ/mol from the main method on average (4.2% of their free energies' mean size). In 189 reactions with no outer waters, ωB97M-V by Psi4 was 0.9 kJ/mol from the main method on average (1.3% of their free energies' mean size).", "runs": "The runs below include those on rival forms, whose warnings needn't apply to the forms that are used."}, "doubts": ["Some of these results are doubtful; see the notes after them."], "results": [{"model": "with 12 outer waters", "equation": "[WO₂(OH)₂(H₂O)₂] + C₂H₂O₄ ⇌ [WO(C₂O₄)(OH)₂(H₂O)] + 2 H₂O", "known_error": "We found too few measured constants of this sort to check it. As a rough guide, this is the check of our binding constants. Against 553 binding constants that were measured, or follow from measured constants, ωB97M-V's values with 12 outer waters were 2.5 powers of ten off on average (50% of their mean size), with a mean error of +1.8.", "scatter": "Independent searches of one solute's outer waters scatter by about 6 kJ/mol, which here is a standard deviation of about 1.3 in the value.", "log₁₀ K of exchange": {"ωB97M-V": 3.8, "PBE0-D3(BJ)": 5.7, "r²SCAN-D4": 4.5}}, {"model": "with no outer waters", "equation": "[WO₂(OH)₂(H₂O)₂] + C₂H₂O₄ ⇌ [WO(C₂O₄)(OH)₂(H₂O)] + 2 H₂O", "known_error": "We found too few measured constants of this sort to check it. As a rough guide, this is the check of our binding constants. Against 553 binding constants that were measured, or follow from measured constants, ωB97M-V's values with no outer waters were 9.3 powers of ten off on average (185% of their mean size), with a mean error of +9.3.", "log₁₀ K of exchange": {"ωB97M-V": 4.8, "PBE0-D3(BJ)": 5.2, "r²SCAN-D4": 5.1, "LC-ωPBE-D3(BJ)": 5.7}, "in_another_continuum": {"ωB97M-V in C-PCM": 4.3}}], "free_energy's_parts_kJ_per_mol": {"ωB97M-V energy in a vacuum": -23.0, "ωB97M-V SMD solvation": 6.3, "B3LYP-D4 nuclear motion, with spin and symmetry": -10.4, "total with no outer waters": -27.1, "ωB97M-V change to the model with outer waters": 5.4, "total with 12 outer waters": -21.7}, "species": [{"species": "[WO₂(OH)₂(H₂O)₂]", "spin": "singlet", "coordination_number": 6, "shape": "distorted octahedral", "opposite_each_other": ["H₂O and O", "H₂O and O"], "bonds_to_the_centre": [{"donor": "O", "B3LYP-D4_lengths_Å": [1.736, 1.736], "ωB97M-V_bond_orders": [1.66, 1.66]}, {"donor": "OH", "B3LYP-D4_lengths_Å": [1.942, 1.942], "ωB97M-V_bond_orders": [0.75, 0.75]}, {"donor": "H₂O", "B3LYP-D4_lengths_Å": [2.368, 2.371], "ωB97M-V_bond_orders": [0.2, 0.2]}], "ωB97M-V_charges_e": {"W": 2.06, "O, on average": -0.73, "OH, on average": -0.44, "H₂O, on average": 0.14}, "most_positive_proton": {"on": "O", "ωB97M-V_charge_e": 0.435, "B3LYP-D4_bond_length_Å": 0.972}, "ωB97M-V_levels_eV": {"highest filled": -10.735, "lowest empty": 0.649}, "ωB97M-V_dipole_D": 15.81, "ωB97M-V_SMD_solvation_energy_kJ_per_mol": -199.1, "CCSD_T1_diagnostic": 0.0209, "B3LYP-D4_zero_point_energy_kJ_per_mol": 213.3, "symmetry_number": 2, "searched": {"relaxations by the learned potential": 264, "constitutions ranked by DFT": 16, "forms that DFT began to relax": 6}, "other_forms": [{"form": "[WO₂(OH)₂(H₂O)]", "spin": "singlet", "shape": "trigonal bipyramidal", "donors": {"O": 2, "OH": 2, "H₂O": 1}, "free_energy_above_it_with_no_outer_waters_kJ_per_mol": {"ωB97M-V": 1.0, "PBE0-D3(BJ)": -3.0, "r²SCAN-D4": 3.3, "LC-ωPBE-D3(BJ)": -0.4}}, {"form": "[WO₂(OH)₂]", "spin": "singlet", "shape": "tetrahedral", "donors": {"O": 2, "OH": 2}, "free_energy_above_it_with_no_outer_waters_kJ_per_mol": {"ωB97M-V": 2.8, "PBE0-D3(BJ)": -4.5, "r²SCAN-D4": 8.2, "LC-ωPBE-D3(BJ)": -1.0}}], "its_clusters_with_outer_waters": [{"hydrogen_bonds_given_to_the_outer_waters": 6, "hydrogen_bonds_taken_from_them": 5, "ωB97M-V_charge_on_them_e": 0.2, "B3LYP-D4_bonds_to_the_centre_Å": {"O": [1.749, 1.761], "OH": [1.928, 1.93], "H₂O": [2.247, 2.318]}, "ωB97M-V_chemical_potential_less_that_with_no_outer_waters_kJ_per_mol": -12.8}, {"hydrogen_bonds_given_to_the_outer_waters": 4, "hydrogen_bonds_taken_from_them": 5, "ωB97M-V_charge_on_them_e": 0.04, "B3LYP-D4_bonds_to_the_centre_Å": {"O": [1.741, 1.744], "OH": [1.932, 1.949], "H₂O": [2.291, 2.396]}, "ωB97M-V_chemical_potential_less_that_with_no_outer_waters_kJ_per_mol": 10.9}, {"hydrogen_bonds_given_to_the_outer_waters": 6, "hydrogen_bonds_taken_from_them": 6, "ωB97M-V_charge_on_them_e": 0.17, "B3LYP-D4_bonds_to_the_centre_Å": {"O": [1.741, 1.758], "OH": [1.93, 1.941], "H₂O": [2.297, 2.316]}, "ωB97M-V_chemical_potential_less_that_with_no_outer_waters_kJ_per_mol": -12.2}]}, {"species": "C₂H₂O₄", "spin": "singlet", "the_ligands'_movable_protons_are_on": {"carboxyl O": 2}, "most_positive_proton": {"on": "O", "ωB97M-V_charge_e": 0.444, "B3LYP-D4_bond_length_Å": 0.978}, "ωB97M-V_most_negative_donor's_charge_e": -0.55, "ωB97M-V_levels_eV": {"highest filled": -10.83, "lowest empty": 0.26}, "ωB97M-V_dipole_D": 4.28, "ωB97M-V_SMD_solvation_energy_kJ_per_mol": -45.9, "CCSD_T1_diagnostic": 0.0162, "B3LYP-D4_zero_point_energy_kJ_per_mol": 126.8, "symmetry_number": 1, "searched": {"relaxations by the learned potential": 176, "constitutions ranked by DFT": 1, "forms that DFT began to relax": 4}, "its_clusters_with_outer_waters": [{"hydrogen_bonds_given_to_the_outer_waters": 2, "hydrogen_bonds_taken_from_them": 3, "ωB97M-V_charge_on_them_e": 0.19, "ωB97M-V_chemical_potential_less_that_with_no_outer_waters_kJ_per_mol": -1.9}, {"hydrogen_bonds_given_to_the_outer_waters": 2, "hydrogen_bonds_taken_from_them": 2, "ωB97M-V_charge_on_them_e": 0.16, "ωB97M-V_chemical_potential_less_that_with_no_outer_waters_kJ_per_mol": -6.9}, {"hydrogen_bonds_given_to_the_outer_waters": 2, "hydrogen_bonds_taken_from_them": 4, "ωB97M-V_charge_on_them_e": 0.23, "ωB97M-V_chemical_potential_less_that_with_no_outer_waters_kJ_per_mol": -8.8}]}, {"species": "[WO(C₂O₄)(OH)₂(H₂O)]", "spin": "singlet", "coordination_number": 6, "shape": "distorted octahedral", "opposite_each_other": ["H₂O and O", "OH and carboxyl O of C₂O₄", "OH and carboxyl O of C₂O₄"], "bonds_to_the_centre": [{"donor": "carboxyl O of C₂O₄", "B3LYP-D4_lengths_Å": [2.032, 2.043], "ωB97M-V_bond_orders": [0.55, 0.53]}, {"donor": "O", "B3LYP-D4_lengths_Å": [1.703], "ωB97M-V_bond_orders": [1.88]}, {"donor": "OH", "B3LYP-D4_lengths_Å": [1.872, 1.878], "ωB97M-V_bond_orders": [0.97, 0.96]}, {"donor": "H₂O", "B3LYP-D4_lengths_Å": [2.351], "ωB97M-V_bond_orders": [0.2]}], "ωB97M-V_charges_e": {"W": 2.15, "C₂O₄": -1.17, "O": -0.55, "H₂O": 0.15, "OH, on average": -0.29}, "most_positive_proton": {"on": "O", "ωB97M-V_charge_e": 0.442, "B3LYP-D4_bond_length_Å": 0.972}, "ωB97M-V_levels_eV": {"highest filled": -10.588, "lowest empty": -0.44}, "ωB97M-V_dipole_D": 15.43, "ωB97M-V_SMD_solvation_energy_kJ_per_mol": -177.1, "CCSD_T1_diagnostic": 0.0209, "B3LYP-D4_zero_point_energy_kJ_per_mol": 214.2, "symmetry_number": 1, "searched": {"relaxations by the learned potential": 660, "constitutions ranked by DFT": 75, "forms that DFT began to relax": 12}, "other_forms": [{"form": "[WO(C₂O₄)(OH)₂]", "spin": "singlet", "shape": "square pyramidal", "donors": {"carboxyl O of C₂O₄": 2, "O": 1, "OH": 2}, "free_energy_above_it_with_no_outer_waters_kJ_per_mol": {"ωB97M-V": 24.8, "PBE0-D3(BJ)": 18.7, "r²SCAN-D4": 24.7, "LC-ωPBE-D3(BJ)": 22.7}}], "B3LYP-D4_harmonic_wavenumbers_cm⁻¹": "73 85 103 147 167 181 197 220 237 267 276 297 306 317 353 366 390 433 485 586 596 612 641 660 751 767 794 842 914 1004 1219 1336 1591 1760 1788 3735 3746 3753 3810", "B3LYP-D4_atoms_Å": "W 0.000 0.000 0.000; O 0.261 -1.222 -1.603; C -0.504 -1.136 -2.664; O -0.429 -1.838 -3.648; C -1.548 0.002 -2.504; O -1.416 0.595 -1.347; O -2.364 0.276 -3.357; O -0.973 -0.996 0.980; O 1.304 1.364 -1.401; O -0.243 1.637 0.874; O 1.679 -0.564 0.626; H 1.898 1.995 -0.958; H -0.027 2.514 0.510; H 2.515 -0.324 0.188; H 1.847 0.913 -2.070", "its_clusters_with_outer_waters": [{"hydrogen_bonds_given_to_the_outer_waters": 4, "hydrogen_bonds_taken_from_them": 4, "ωB97M-V_charge_on_them_e": 0.35, "B3LYP-D4_bonds_to_the_centre_Å": {"carboxyl O of C₂O₄": [2.084, 2.086], "O": [1.728], "OH": [1.834, 1.841], "H₂O": [2.241]}, "ωB97M-V_chemical_potential_less_that_with_no_outer_waters_kJ_per_mol": -23.2}], "the_first_cluster's_B3LYP-D4_atoms_Å": "W 0.000 0.000 0.000; O -0.468 -0.723 -1.900; C -1.400 -0.169 -2.611; O -1.761 -0.524 -3.722; C -2.036 1.047 -1.890; O -1.496 1.255 -0.729; O -2.937 1.696 -2.389; O -1.072 -1.111 0.776; O 1.236 1.383 -1.257; O 0.253 1.257 1.312; O 1.544 -1.002 0.011; H 1.005 2.352 -1.312; H 0.168 2.294 1.290; H 2.471 -0.797 -0.410; H 1.530 1.104 -2.166; O 1.957 0.664 -3.730; H 2.848 0.893 -4.032; H 1.895 -0.326 -3.751; O -3.599 -1.609 -0.578; H -4.038 -0.745 -0.595; H -2.767 -1.445 -0.094; O 3.986 -2.692 -2.655; H 4.612 -2.616 -3.391; H 3.094 -2.548 -3.055; O 1.500 -1.995 -3.508; H 0.914 -2.259 -4.259; H 0.871 -1.771 -2.794; O -0.490 -2.432 -5.333; H -1.001 -1.774 -4.811; H -0.364 -2.020 -6.202; O -0.046 3.756 1.179; H 0.185 3.960 0.235; H 0.588 4.253 1.719; O 0.017 5.817 -5.568; H 0.892 6.192 -5.385; H 0.187 5.047 -6.167; O 0.258 3.524 -7.068; H 0.121 2.845 -6.365; H 1.128 3.327 -7.446; O -0.208 1.833 -4.950; H -0.894 1.146 -4.965; H 0.582 1.402 -4.542; O 3.831 -0.578 -0.991; H 3.977 -1.330 -1.628; H 3.784 0.220 -1.541; O -0.906 4.133 -3.548; H -0.590 4.812 -4.188; H -0.718 3.278 -4.002; O 0.656 3.982 -1.416; H 0.057 4.098 -2.213; H 1.444 4.518 -1.593"}], "notes_on_the_results": {"doubts": ["[WO(C₂O₄)(OH)₂(H₂O)]: Other clusters with outer waters were dropped as DFT relaxed them (in 1 attempt, a hydroxide or hydronium ion split off), so any that lasted may be untypical."]}, "run_times": ["a search by a learned potential (OrbMol-v2, with a cheap continuum), with single points by B3LYP-D4 in C-PCM water in PySCF, 3 runs (3 to 13 atoms): 18 to 95 s each on 8 vCPUs (AMD EPYC, Intel Xeon).", "relaxation of the likeliest forms by B3LYP-D4 in C-PCM water, in PySCF, 4 runs (13 to 18 atoms): 117 to 609 s each on 8 vCPUs (AMD EPYC, Intel Xeon).", "a search by a learned potential (OrbMol-v2, with a cheap continuum), with single points and forces by B3LYP-D4 in C-PCM water in PySCF (16 atoms): 152 s on 8 vCPUs (AMD EPYC).", "relaxation of the likeliest forms by B3LYP-D4 in C-PCM water, in PySCF, 2 runs (3 to 8 atoms): 17 to 76 s each on 4 vCPUs (AMD EPYC).", "vibrations by B3LYP-D4 in C-PCM water, in PySCF, 4 runs (3 to 10 atoms): 5 to 236 s each on 4 vCPUs (AMD EPYC).", "def2-TZVPD single points in PySCF, in four functionals in SMD water, and in ωB97M-V also in C-PCM and a vacuum, 15 runs (3 to 18 atoms): 11 to 928 s each on 4 vCPUs (AMD EPYC).", "vibrations by B3LYP-D4 in C-PCM water, in PySCF, 3 runs (12 to 15 atoms): 177 to 294 s each on 16 vCPUs (AMD EPYC, Intel Xeon).", "a search for forms with more bound waters by a learned potential (OrbMol-v2, with a cheap continuum), with single points by B3LYP-D4 in C-PCM water in PySCF, 2 runs (16 to 18 atoms): 46 to 50 s each on 8 vCPUs (AMD EPYC).", "a search of outer waters by a learned potential (OrbMol-v2, with a cheap continuum), 7 runs (44 to 51 atoms): 607 to 1,088 s each on 32 vCPUs (AMD EPYC, Intel Xeon).", "relaxation with outer waters by B3LYP-D4 in C-PCM water, in PySCF, 11 runs (44 to 51 atoms): 292 to 2,762 s each on 16 vCPUs (AMD EPYC, Intel Xeon).", "a search of outer waters by a learned potential (OrbMol-v2, with a cheap continuum), with a closed-shell stand-in for the centre, 4 runs (49 to 51 atoms): 1,372 to 1,576 s each on 32 vCPUs (AMD EPYC).", "vibrations with outer waters by B3LYP-D4 in C-PCM water, in PySCF, 11 runs (44 to 51 atoms): 1,237 to 2,397 s each on 32 vCPUs (AMD EPYC).", "def2-TZVPD single points in PySCF, in three functionals in SMD water, 6 runs (44 to 49 atoms): 649 to 1,209 s each on 16 vCPUs (AMD EPYC, Intel Xeon).", "a search by a learned potential (OrbMol-v2, with a cheap continuum), with single points by B3LYP-D4 in C-PCM water in PySCF (21 atoms): 269 s on 16 vCPUs (AMD EPYC).", "a search by a learned potential (OrbMol-v2, with a cheap continuum), with single points and forces by B3LYP-D4 in C-PCM water in PySCF, 2 runs (21 atoms): 352 to 576 s each on 16 vCPUs (AMD EPYC, Intel Xeon).", "def2-TZVPD single points in PySCF, in three functionals in SMD water (51 atoms): 779 s on 32 vCPUs (Intel Xeon)."]}